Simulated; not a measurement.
{"formula": "MgCdSi2As4", "space_group": "I-4", "property": "Seebeck coefficient against doping and temperature", "of": {"carriers": "electrons"}, "method": {"name": "Boltzmann equation at a constant relaxation time, on r²SCAN's bands with spin–orbit coupling", "program": "The DFT code and BoltzTraP2 26.3.1"}, "notes": ["BoltzTraP2 interpolated the bands from 356 k-points that symmetry leaves distinct, and misses further points near the edges by about 1 meV.", "Each mass is that of one parabolic band with as many electrons and the same conductivity or Seebeck coefficient.", "The values without an axis are for grains of all orientations side by side.", "While one sign of carrier conducts, the coefficient depends on how the relaxation time changes with energy, and not on its length. The second set of values has scattering in proportion to the density of states, which in doped crystals missed measurements by more, nearly always falling short, and sometimes had the wrong sign.", "Doping only moves the Fermi level in the static crystal's bands, which is crude at 10²¹ per cm³. Phonon drag and polarons are left out, and whether the crystal can be so doped or so heated isn't calculated.", "The remaining notes are on the crystal's structure and ground state.", "The gap in r²SCAN is typically 20 to 30% too narrow, by our tests."], "caution": "Some of these results are doubtful; see the notes after them.", "values": {"net_doping_per_cm3": [1e+18, 1e+19, 1e+20, 1e+21], "seebeck_coefficient_microvolt_per_K": {"300 K": [-372, -188, -86, -40], "600 K": [-506, -316, -175, -81], "900 K": [-609, -415, -244, -115]}, "seebeck_coefficient_with_scattering_by_density_of_states_microvolt_per_K": {"300 K": [-315, -138, -14, -5], "600 K": [-411, -219, -61, -15], "900 K": [-479, -284, -110, -24]}, "seebeck_coefficient_by_axis_microvolt_per_K": {"a": {"300 K": [-373, -187, -80, -39], "600 K": [-498, -307, -166, -80], "900 K": [-599, -405, -236, -114]}, "c": {"300 K": [-367, -193, -104, -42], "600 K": [-532, -344, -198, -84], "900 K": [-636, -441, -263, -116]}}, "conductivity_over_relaxation_time_1e18_per_ohm_m_s": {"300 K": [0.089, 0.84, 7.8, 68], "600 K": [0.081, 0.8, 7.7, 65], "900 K": [0.075, 0.75, 7.2, 60]}, "conductivity_over_relaxation_time_by_axis_1e18_per_ohm_m_s": {"a": {"300 K": [0.1, 1.0, 8.6, 68], "600 K": [0.092, 0.91, 8.3, 65], "900 K": [0.082, 0.81, 7.6, 60]}, "c": {"300 K": [0.058, 0.53, 6.1, 69], "600 K": [0.058, 0.58, 6.5, 66], "900 K": [0.062, 0.62, 6.4, 60]}}, "undoped_seebeck_coefficient_microvolt_per_K": {"900 K": -365}, "undoped_seebeck_coefficient_with_scattering_by_density_of_states_microvolt_per_K": {"900 K": -642}, "undoped_seebeck_coefficient_by_axis_microvolt_per_K": {"a": {"900 K": -407}, "c": {"900 K": -266}}, "undoped_conductivity_over_relaxation_time_1e18_per_ohm_m_s": {"900 K": 0.00049}, "undoped_conductivity_over_relaxation_time_by_axis_1e18_per_ohm_m_s": {"a": {"900 K": 0.00051}, "c": {"900 K": 0.00043}}, "undoped_carriers_of_each_sign_per_cm3": {"900 K": 4400000000000000.0}, "fermi_level_above_the_conduction_band_bottom_eV": {"300 K": [-0.05, 0.02, 0.17, 0.41], "600 K": [-0.16, -0.03, 0.13, 0.39], "900 K": [-0.3, -0.12, 0.08, 0.36]}, "conductivity_mass_in_electron_masses": {"300 K": [0.32, 0.33, 0.36, 0.41], "600 K": [0.35, 0.35, 0.37, 0.43], "900 K": [0.38, 0.38, 0.39, 0.47]}, "seebeck_mass_in_electron_masses": {"300 K": [0.39, 0.4, 0.65, 1.3], "600 K": [0.55, 0.58, 0.83, 1.4], "900 K": [0.82, 0.84, 1.0, 1.4]}, "highest_power_factor_over_relaxation_time_1e10_W_per_m_K2_s": {"300 K": 14, "600 K": 43, "900 K": 80}, "doping_at_that_power_factor_per_cm3": {"300 K": 4e+20, "600 K": 7e+20, "900 K": 9e+20}, "seebeck_coefficient_at_that_power_factor_microvolt_per_K": {"300 K": -70, "600 K": -94, "900 K": -119}, "with_a_coefficient_of_at_least_100_microvolt_per_K": {"highest_power_factor_over_relaxation_time_1e10_W_per_m_K2_s": {"300 K": 3.9, "600 K": 43}, "doping_at_that_power_factor_per_cm3": {"300 K": 5e+19, "600 K": 6e+20}, "seebeck_coefficient_at_that_power_factor_microvolt_per_K": {"300 K": -101, "600 K": -100}}, "gap_of_these_bands_eV": 1.53}, "structure": {"cell": {"a": 5.913, "c": 10.823}, "sites": [["Mg", "2a", 0, 0, 0], ["Cd", "2c", 0, 0.5, 0.25], ["Si", "2b", 0, 0, 0.5], ["Si", "2d", 0, 0.5, 0.75], ["As", "8g", 0.2114, 0.2535, 0.6229]], "relaxed_in": "r²SCAN", "starting_structure": "a calculated one from the Open Quantum Materials Database"}, "ground_state": {"method": "r²SCAN", "program": "dft", "energy_above_hull_meV_per_atom": 0, "magnetic_order": "none"}, "notes_on_the_results": {"notes": ["The bands have a gap of 1.53 eV, against a gap of 1.58 eV without spin–orbit coupling.", "Within 0.3 eV of their bottom, the conduction bands have minima at a point near k = (0, 0, 0.08) (2 valleys), at Γ (one valley, 0.07 eV higher), at a point near k = (0.19, 0, 1) (4 valleys, 0.20 eV higher) and at the zone-boundary point k = (0.5, 0.5, 0) (2 valleys, 0.21 eV higher). Here k is in the reciprocal axes of the conventional cell. Valleys with a barrier of under 15 meV between them count as one.", "The undoped values hang on the gap, and the coefficient above all on the assumption that electrons and holes have the same relaxation time. At 900 K they hold only for a perfect crystal, since a real one's defects can outnumber so few carriers. At 300 and 600 K the gap is too wide for the sums to give them.", "The highest power factor is sought among the dopings of 10¹⁷ to 10²¹ per cm³ that give the coefficient the carriers' own sign, and leave the Fermi level within 0.5 eV of the gap. At 300 and 600 K its coefficient is under 100 μV/K in size, so the carriers' own conduction of heat would leave a poor thermoelectric."], "on_the_method": {"known_error": "In our only tests with gaps over 1 eV in r²SCAN, on three oxides and TiCoSb, whose gaps reach 2.2 eV, it fell short of all 14 measured coefficients, typically by a third."}}, "run_times": {"this_property": ["r²SCAN+SOC single point with band energies, 4 runs (8 atoms, 4×4×4 k-mesh): from 11 s (bands at 21 k-points) to 52 s (bands at 184 k-points) on 16 vCPUs (AMD EPYC), summing to 2.0 min.", "BoltzTraP2, band interpolation and Boltzmann transport (8 atoms, 16 bands, 356 irreducible k-points): 16 s on 4 vCPUs (AMD EPYC).", "BoltzTraP2, band interpolation and search for valleys (8 atoms, 16 bands, 356 irreducible k-points): 16 s on 4 vCPUs (AMD EPYC).", "Together these used 34 vCPU-minutes."]}}